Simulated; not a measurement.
{"formula": "Tl2Fe(SO4)2·6H2O", "space_group": "P2_1/c", "property": "refractive index and optical absorption", "method": {"name": "r²SCAN+U by independent particles, moved to HSE06's gap, without excitons, local fields, phonons or spin–orbit coupling", "program": "dft", "known_error": "We have no test on magnets, and in our tests on 54 other crystals with direct gaps over 1.2 eV, it missed the refractive index measured below the gap by 3% on average."}, "notes": ["In a magnet one shift for all transitions is crude, and those within an ion's own shell, which colour many such crystals, are missing. If p, d or f levels of Tl form a band edge, spin–orbit coupling mixes them, which can brighten a weak or forbidden transition, though not one that parity forbids, and can shrink the spread between polarisations.", "Spin–orbit coupling, which is left out, narrows the band gap by an estimated 0.30 eV, and may move the onsets by as much.", "The onsets share the error of HSE06's gap. In our tests on 44 magnetic insulators of 3d metals, HSE06 missed the measured gap, mostly an edge of absorption, by 0.7 eV on average, and was usually too wide.", "Coordinates of k are in the reciprocal axes of the conventional cell.", "The remaining notes are on the crystal's structure and ground state.", "In our tests on oxides, the gap in r²SCAN with a U missed measured ones by 0.5 eV on average, and was about as often too wide as too narrow.", "With spin–orbit coupling a gap in r²SCAN+U is usually too narrow, so it needn't be nearer the real one than the gap without.", "r²SCAN+U can choose the wrong magnetic order, or give one to a crystal that really has none."], "caution": "The crystal's structure or ground state is in some doubt; see the notes after the results.", "structure": {"cell": {"a": 6.247, "b": 12.364, "c": 9.183, "beta": 105.56}, "sites": [["Tl", "4e", 0.3465, 0.15, 0.6324], ["Fe", "2a", 0, 0, 0], ["H", "4e", 0.0089, 0.6904, 0.6515], ["H", "4e", 0.0759, 0.5997, 0.7759], ["H", "4e", 0.0992, 0.1264, 0.2523], ["H", "4e", 0.3264, 0.0957, 0.2184], ["H", "4e", 0.3255, 0.6463, 0.5258], ["H", "4e", 0.3386, 0.5625, 0.4008], ["S", "4e", 0.2661, 0.6341, 0.0928], ["O", "4e", 0.0197, 0.115, 0.8261], ["O", "4e", 0.0521, 0.673, 0.1159], ["O", "4e", 0.1714, 0.116, 0.1712], ["O", "4e", 0.226, 0.5671, 0.955], ["O", "4e", 0.3002, 0.5697, 0.4972], ["O", "4e", 0.3857, 0.5671, 0.2245], ["O", "4e", 0.4084, 0.7282, 0.0814]], "relaxed_in": "r²SCAN+U (U = 2.5 eV on Fe)", "starting_structure": "a calculated one from the Materials Project"}, "values": {"refractive_index_at_long_wavelengths": 1.65, "electronic_permittivity": 2.74, "refractive_index_at_589_nm": 1.68, "refractive_index_at_589_nm_by_polarisation": {"at 52° from a": 1.67, "along b": 1.68, "at 36° from c": 1.68}, "birefringence_at_long_wavelengths": 0.014, "birefringence_at_589_nm": 0.015, "abbe_number": 43, "onset_of_direct_absorption_at_1_per_μm_eV": 5.6, "onset_above_band_gap_eV": 1.72, "onset_of_direct_absorption_at_10_per_μm_eV": 6.23, "direct_absorption_at_589_nm_per_μm": 0, "efficiency_of_an_ideal_solar_cell_0.5_μm_thick_by_direct_absorption_percent": 0.0}, "measured": ["Measured: refractive index 1.5929 (Tutton's salt, at 589 nm, least principal value).", "Measured: refractive index 1.6093 (at 589 nm, middle principal value).", "Measured: refractive index 1.6162 (at 589 nm, greatest principal value).", "Measured: size of the birefringence 0.0233 (monoclinic Tutton's salt, single crystal, at 589 nm)."], "ground_state": {"method": "r²SCAN+U", "program": "dft", "energy_above_hull_meV_per_atom": 0, "magnetic_order": "ferromagnetic", "kind_of_order_is_decided_in_this_method": false}, "notes_on_the_results": {"notes": ["Every transition is moved up by 0.55 eV, which makes the least direct gap 3.88 eV, as in HSE06. That is also its band gap.", "The transition across r²SCAN+U's least direct gap, at the zone-boundary point k = (0.5, 0, 0), is forbidden or nearly so: its Kane energy 2|p|²/m is under 0.01 eV. The first transition at that point whose mean Kane energy is 1 eV or more lies 2.00 eV higher.", "Direct absorption that is under 1 per μm, but can still matter in a thick piece, begins at the least direct gap of 3.88 eV.", "Some polarisation reaches 1 per μm at 5.54 eV, and at 5.80 eV all of them do, a spread of 0.25 eV. The first polarisation lies at 18° from a and the last at 45° from c, 78° apart.", "Up to 11 eV, the mean ε₂, smoothed by 0.1 eV, has peaks of 2.7 at 7.2 eV and 2.7 at 8.3 eV.", "The remaining notes are on the crystal's structure and ground state.", "The magnetic order is undecided, since the lowest states are too close to rank with confidence.", "The ground state's band edges weren't searched for again with spin–orbit coupling, so its gap with that may be too wide."]}, "run_times": {"this_property": ["HSE06 single point with band energies (62 atoms, 12 k-points, bands at 7 k-points, spin-polarised): 96 s on 32 vCPUs (AMD EPYC).", "r²SCAN+U single point with independent-particle optics (62 atoms, 63 k-points, 323 bands, k·p interpolation between the k-points, spin-polarised): 3.0 min on 16 vCPUs (AMD EPYC).", "r²SCAN+U single point with independent-particle optics (62 atoms, 63 k-points, 1 k-point for the optics, 99 empty bands, spin-polarised): 3.3 min on 16 vCPUs (AMD EPYC).", "Together these used 2.6 vCPU-hours."]}}